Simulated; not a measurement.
{"formula": "SrSe2", "space_group": "I4/mcm", "property": "Seebeck coefficient against doping and temperature", "of": {"carriers": "holes"}, "method": {"name": "Boltzmann equation at a constant relaxation time, on r²SCAN's bands with spin–orbit coupling and without rVV10", "program": "The DFT code and BoltzTraP2 26.3.1", "known_error": "In our tests on 18 doped crystals with gaps under 1 eV in r²SCAN, it missed 76 measured coefficients by 24 μV/K in the median, and nine in ten by under 100."}, "notes": ["BoltzTraP2 interpolated the bands from 489 k-points that symmetry leaves distinct, and misses further points near the edges by about 1 meV.", "Each mass is that of one parabolic band with as many holes and the same conductivity or Seebeck coefficient. Those are of the holes alone, and count the undoped crystal's own among them.", "The values without an axis are for grains of all orientations side by side.", "While one sign of carrier conducts, the coefficient depends on how the relaxation time changes with energy, and not on its length. The second set of values has scattering in proportion to the density of states, which in doped crystals missed measurements by more, nearly always falling short, and sometimes had the wrong sign.", "The highest power factor is sought among the dopings of 10¹⁷ to 10²¹ per cm³ that give the coefficient the carriers' own sign, and leave the Fermi level within 0.5 eV of the gap.", "Doping only moves the Fermi level in the static crystal's bands, which is crude at 10²¹ per cm³. Phonon drag and polarons are left out, and whether the crystal can be so doped or so heated isn't calculated."], "caution": "Some of these results are doubtful; see the notes after them.", "structure": {"cell": {"a": 6.425, "c": 7.945}, "sites": [["Sr", "4a", 0, 0, 0.25], ["Se", "8h", 0.1321, 0.6321, 0]], "relaxed_in": "r²SCAN+rVV10", "starting_structure": "a calculated one from the Alexandria database"}, "values": {"net_doping_per_cm3": [1e+18, 1e+19, 1e+20, 1e+21], "seebeck_coefficient_microvolt_per_K": {"300 K": [430, 238, 85, 28], "600 K": [525, 329, 151, 53], "900 K": [427, 386, 202, 75]}, "seebeck_coefficient_with_scattering_by_density_of_states_microvolt_per_K": {"300 K": [377, 190, 51, 5], "600 K": [467, 272, 100, 15], "900 K": [488, 323, 139, 29]}, "seebeck_coefficient_by_axis_microvolt_per_K": {"a": {"300 K": [431, 238, 85, 29], "600 K": [526, 330, 152, 55], "900 K": [428, 387, 204, 77]}, "c": {"300 K": [425, 233, 78, -10], "600 K": [512, 315, 134, -7], "900 K": [415, 358, 170, 2]}}, "conductivity_over_relaxation_time_1e18_per_ohm_m_s": {"300 K": [0.058, 0.58, 5.5, 40], "600 K": [0.055, 0.55, 5.2, 39], "900 K": [0.065, 0.52, 4.9, 38]}, "conductivity_over_relaxation_time_by_axis_1e18_per_ohm_m_s": {"a": {"300 K": [0.081, 0.81, 7.6, 58], "600 K": [0.077, 0.76, 7.3, 57], "900 K": [0.091, 0.72, 7.0, 56]}, "c": {"300 K": [0.013, 0.13, 1.2, 4.1], "600 K": [0.012, 0.12, 1.0, 3.8], "900 K": [0.013, 0.1, 0.9, 3.5]}}, "undoped_seebeck_coefficient_microvolt_per_K": {"600 K": -74, "900 K": -64}, "undoped_seebeck_coefficient_with_scattering_by_density_of_states_microvolt_per_K": {"600 K": 619, "900 K": 438}, "undoped_seebeck_coefficient_by_axis_microvolt_per_K": {"a": {"600 K": -74, "900 K": -66}, "c": {"600 K": -83, "900 K": -34}}, "undoped_conductivity_over_relaxation_time_1e18_per_ohm_m_s": {"600 K": 0.00092, "900 K": 0.038}, "undoped_conductivity_over_relaxation_time_by_axis_1e18_per_ohm_m_s": {"a": {"600 K": 0.0013, "900 K": 0.054}, "c": {"600 K": 0.0002, "900 K": 0.0073}}, "undoped_carriers_of_each_sign_per_cm3": {"600 K": 8400000000000000.0, "900 K": 3.8e+17}, "fermi_level_below_the_valence_band_top_eV": {"300 K": [-0.06, 0.0, 0.12, 0.44], "600 K": [-0.19, -0.06, 0.1, 0.44], "900 K": [-0.32, -0.15, 0.06, 0.42]}, "conductivity_mass_in_electron_masses": {"300 K": [0.48, 0.49, 0.52, 0.7], "600 K": [0.51, 0.51, 0.54, 0.72], "900 K": [0.55, 0.55, 0.57, 0.73]}, "seebeck_mass_in_electron_masses": {"300 K": [0.61, 0.61, 0.64, 0.93], "600 K": [0.64, 0.64, 0.67, 0.89], "900 K": [0.68, 0.68, 0.7, 0.86]}, "highest_power_factor_over_relaxation_time_1e10_W_per_m_K2_s": {"300 K": 4.2, "600 K": 12, "900 K": 24}, "doping_at_that_power_factor_per_cm3": {"300 K": 4e+19, "600 K": 2e+20, "900 K": 4e+20}, "seebeck_coefficient_at_that_power_factor_microvolt_per_K": {"300 K": 129, "600 K": 123, "900 K": 115}, "gap_of_these_bands_eV": 0.96}, "ground_state": {"method": "r²SCAN+rVV10", "program": "dft", "energy_above_hull_meV_per_atom": 6, "magnetic_order": "none"}, "notes_on_the_results": {"notes": ["The undoped crystal's own electrons and holes change the coefficient by 10 μV/K or more up to 10¹⁸ per cm³ at 900 K, and the second set's often at heavier doping and lower temperature too. Those values hang on the gap, and on giving electrons and holes the same relaxation time. r²SCAN usually makes a gap too narrow. HSE06 gives these bands a gap of 1.47 eV.", "The bands have a gap of 0.96 eV, against a gap of 0.97 eV without spin–orbit coupling.", "Within 0.3 eV of their top, the valence bands have maxima at the zone-boundary point k = (0, 0, 1) (one valley). Here k is in the reciprocal axes of the conventional cell. Valleys with a barrier of under 15 meV between them count as one.", "The undoped values hang on the gap, and the coefficient above all on the assumption that electrons and holes have the same relaxation time. At 600 and 900 K the two sets disagree even in its sign, so the bands alone don't settle it. At 600 K they hold only for a perfect crystal, since a real one's defects can outnumber so few carriers. At 300 K the gap is too wide for the sums to give them.", "The remaining notes are on the crystal's structure and ground state.", "Learned potentials relaxed some other structures of this formula and put them higher, and DFT didn't calculate them, so one may still be lower.", "At its size, the gap in r²SCAN+rVV10 is typically 20 to 40% too narrow, by our tests, and can be under half the real one."]}, "run_times": {"this_property": ["r²SCAN single point, 2 runs (6 atoms): 5 s (75 k-points) and 5 s (6×6×6 k-mesh) on 4 vCPUs (AMD EPYC).", "r²SCAN single point with band energies, 3 runs (6 atoms, 75 k-points): from 6 s (bands at 27 k-points) to 9 s (bands at 40 k-points) on 4 vCPUs (AMD EPYC), summing to 24 s.", "r²SCAN+SOC single point with band energies, 4 runs (6 atoms, 75 k-points): from 7 s (bands at 93 k-points) to 36 s (bands at 257 k-points) on 16 vCPUs, summing to 61 s.", "BoltzTraP2, band interpolation and Boltzmann transport (6 atoms, 3 bands, 489 irreducible k-points): 11 s on 4 vCPUs (AMD EPYC).", "BoltzTraP2, band interpolation and search for valleys (6 atoms, 3 bands, 489 irreducible k-points): 10 s on 4 vCPUs (AMD EPYC).", "Together these used 20 vCPU-minutes."]}}